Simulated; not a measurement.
{"formula": "Cu2CdGeTe4", "space_group": "I-42m", "property": "doping limits", "method": {"name": "r²SCAN+rVV10 supercells of the charged native defects, at one k-point, corrected for their size, and set against HSE06's band edges", "program": "VASP 6.6.1, with our DFT code for the band edges and the permittivity, and pydefect 0.10.1 for the correction", "known_error": "Where two crystals' limits differed by 0.75 eV or more, the one with the lower value had reached the higher measured carrier density in 26 of 26 p-type pairs, mostly against three oxides, and 36 of 47 n-type ones, and in wide gaps the limits can be too hopeful by 0.7 eV or more."}, "notes": ["The limits are from vacancies of Cu, Cd, Ge and Te; interstitial Cu, Cd, Ge and Te; the antisites Te on Cu, Te on Cd, Te on Ge, Cu on Te, Cd on Te, Cd on Cu, Ge on Cu, Ge on Cd, Cu on Cd, Cu on Ge, Cd on Ge and Ge on Te. Net charges are in brackets, with any spin. With its electrons paired, each is taken at its usual charges, or, if it has none, at growing charges of both signs, up to one that is too great for it, and beyond 4 only as far as its ions' full charges lead. Unpaired electrons are tried where one of those states has a level for them. A listed state needn't be the defect's stable one anywhere in the gap, and at a high charge may include carriers that the host traps beside it. The supercell has 48 atoms, and its images lie 11.4 Å apart. There, at one mean-value k-point, away from Γ, VASP relaxed 78 defect structures with PBEsol, and then, with r²SCAN+rVV10, each defect's best at each charge that it held. A relaxation stops, often at its first step in the second functional, once it is predicted to gain under 4 meV more in the first or 8 meV in the second, and that gain is counted. One that runs out of steps may have up to 50 meV left. The size correction (after Kumagai and Oba) uses a static permittivity of 13.0 to 13.9 by axis, from our DFT code's perturbation theory with r²SCAN. That functional gives this crystal a direct gap of only 0.22 eV, so the permittivity is a rough one, from a coarse k-mesh that avoids the points of high symmetry.", "A limit is the Fermi level at which the first of these native defects costs nothing, and says nothing of whether a dopant dissolves or is shallow.", "The remaining notes are on the crystal's structure and ground state.", "r²SCAN+rVV10 puts Cu's and Ag's filled d levels too high, so such a compound's gap is typically 0.6 to 1.1 eV too narrow, and can close.", "With spin–orbit coupling a gap in r²SCAN+rVV10 is usually too narrow, so it needn't be nearer the real one than the gap without."], "structure": {"cell": {"a": 6.151, "c": 11.914}, "sites": [["Cu", "4d", 0, 0.5, 0.25], ["Cd", "2a", 0, 0, 0], ["Ge", "2b", 0, 0, 0.5], ["Te", "8i", 0.2359, 0.2359, 0.3623]], "relaxed_in": "r²SCAN+rVV10", "starting_structure": "a calculated one from the Materials Project"}, "values": {"host_band_gap_eV": 0.68, "p_type_limit_above_valence_band_eV": -0.11, "n_type_limit_below_conduction_band_eV": 0.23, "growth_for_these_limits": "the best for each doping"}, "ground_state": {"method": "r²SCAN+rVV10", "program": "our DFT code", "energy_above_hull_meV_per_atom": 13, "magnetic_order": "none"}, "notes_on_the_results": {"notes": ["Aligned by the mean electrostatic potential, HSE06's valence-band top lies 0.39 eV below r²SCAN+rVV10's, and its conduction-band bottom 0.13 eV above r²SCAN+rVV10's, whose gap is 0.16 eV with the supercell's settings. Spin–orbit coupling is left out, and may narrow that gap by up to a few tenths of an eV. The chemical potentials are bounded by the crystal's competing phases, calculated in our DFT code with r²SCAN+rVV10 at 0 K. Any lower form of its own formula is ignored. These energies put the crystal 13 meV per atom above its competing phases of other formulas, which is within the functional's error, so it is taken as level with them, which narrows the chemical potentials' range or fixes them.", "p-type limit: −0.11 eV, counted from the valence-band top into the gap, and so inside the band. Only with the Fermi level there would Cd on Cu (+) cost nothing. By HSE06's edges that is too near the edge to tell whether p-type doping is hindered. This is with chemical potentials, counted from the elements at 0 K, of −0.27 eV for Cu, −1.03 eV for Cd, −0.14 eV for Ge and 0.00 eV for Te, in equilibrium with elemental Te, solid CdTe from the Materials Project, solid GeTe from Alexandria and solid Cu₃GeTe₄ (structure by analogy). The limit depends on how stable solid Cu₃GeTe₄ really is, for which only a predicted structure was used.", "In that growth, with the Fermi level at the valence-band top, the formation energies, in the order in which the donors would pin it, are 0.11 eV for Cd on Cu (+), 0.48 eV for Ge on Cd (2+), 1.18 eV for Ge on Cu (3+), 1.01 eV for Ge on Cu (2+, spin 1/2), 0.52 eV for Ge on Cd (+, spin 1/2), 2.19 eV for Te on Cu (3+), 1.67 eV for interstitial Cd (2+), 1.87 eV for interstitial Ge (2+), 0.94 eV for interstitial Cu (+), 2.01 eV for Te on Cd (2+), 1.08 eV for Te on Cd (+, spin 1/2), 1.13 eV for Ge on Cu (+), 1.52 eV for Te on Cu (+), 2.10 eV for interstitial Cd (+, spin 1/2), 2.25 eV for interstitial Ge (+, spin 1/2), 2.79 eV for Cd on Te (+, spin 1/2) and 3.30 eV for Cu on Te (+). Where a defect costs more at a greater charge, by these energies it never takes that charge with the Fermi level in the gap. Cd on Cu (+) has 4 Te at 2.80 Å, where Cu had 4 Te at 2.56 Å.", "n-type limit: 0.23 eV, counted from the conduction-band bottom into the gap. With the Fermi level there, the Cu vacancy (−) and Cu on Cd (−) cost nothing. By HSE06's edges that is too near the edge to tell whether n-type doping is hindered. This is with chemical potentials, counted from the elements at 0 K, of −0.14 eV for Cu, −0.91 eV for Cd, −0.01 eV for Ge and −0.13 eV for Te, in equilibrium with solid CdTe from the Materials Project, solid GeTe from Alexandria and solid Cu₃GeTe₄ (structure by analogy). The limit depends on how stable solid GeTe really is, for which only a predicted structure was used.", "In that growth, with the Fermi level at the conduction-band bottom, the formation energies, in the order in which the acceptors would pin it, are −0.23 eV for the Cu vacancy (−), −0.23 eV for Cu on Cd (−), 0.13 eV for the Cd vacancy (2−), 0.53 eV for Cd on Ge (2−), 0.58 eV for Cu on Ge (2−, spin 1/2), 1.07 eV for Cu on Ge (3−), 1.80 eV for the Ge vacancy (3−, spin 1/2), 2.75 eV for the Ge vacancy (4−), 1.64 eV for Ge on Te (2−), 0.88 eV for Cd on Ge (−, spin 1/2), 3.60 eV for Cu on Te (4−, spin 1/2), 2.76 eV for Cu on Te (3−), 1.84 eV for the Ge vacancy (2−, spin 1), 1.23 eV for Cu on Ge (−), 2.73 eV for Cd on Te (2−), 4.10 eV for interstitial Te (3−, spin 1/2), 1.41 eV for Ge on Te (−, spin 1/2), 2.98 eV for Cu on Te (2−, spin 1/2), 3.30 eV for interstitial Te (2−), 2.52 eV for the Ge vacancy (−, spin 1/2), 2.57 eV for Cd on Te (−, spin 1/2), 2.90 eV for interstitial Te (−, spin 1/2) and 3.23 eV for Cu on Te (−). Where a defect costs more at a greater charge, by these energies it never takes that charge with the Fermi level in the gap. Around the Cu vacancy (−), its 4 nearest Te (at first 2.56 Å away) move about 0.15 Å inwards.", "The Te vacancy (2+), the Te vacancy (+), interstitial Ge (4+), interstitial Ge (3+), Te on Cu (2+), Te on Cd (4+), Te on Cd (3+), Te on Ge (2+), Te on Ge (+), Cu on Te (3+), Cu on Te (2+) and Cd on Te (2+) are left out, since each doesn't hold that charge here, and takes electrons from the valence band or from distant atoms. The Te vacancy (2−), the Te vacancy (−), Cd on Te (4−) and Cd on Te (3−) are left out, since each doesn't hold that charge here, and gives electrons to the conduction band or to distant atoms. Whether a defect holds a charge was tested only in PBEsol or r²SCAN, so a state that is left out might be held with the Fermi level between r²SCAN's band edge and HSE06's. The p-type limit lies beyond r²SCAN's own band edge, so such a state could pin the Fermi level sooner. A hole or an electron in a wide orbital that is made of a band's own states is taken to move with that band's edge from r²SCAN to HSE06. The formation energies above include that change, which is 0.78 eV for Te on Cd (2+), 0.78 eV for Cu on Te (+), 0.39 eV for Cd on Te (+, spin 1/2), 0.26 eV for the Ge vacancy (4−), 0.39 eV for the Ge vacancy (2−, spin 1), 1.17 eV for the Ge vacancy (−, spin 1/2), 0.13 eV for interstitial Te (3−, spin 1/2), 0.78 eV for Cu on Te (−), 0.39 eV for Cu on Te (2−, spin 1/2), 0.13 eV for Cu on Te (4−, spin 1/2), 0.78 eV for Cu on Ge (−) and 0.39 eV for Cd on Ge (−, spin 1/2)."]}, "run_times": {"this_property": ["Our DFT code, r²SCAN single point, 2 runs (8 atoms): 18 s (75 k-points) and 19 s (200 k-points) on 4 vCPUs (Intel Xeon).", "Our DFT code, r²SCAN single point with band energies, 5 runs (8 atoms): from 10 s (5×5×5 k-mesh, bands at 7 k-points) to 24 s (75 k-points, bands at 4 k-points) on 4 vCPUs, summing to 88 s.", "Our DFT code, HSE06 single point with band energies, 2 runs (8 atoms, 75 k-points): 49 s (bands at 3 k-points) and 61 s (bands at 1 k-point) on 16 vCPUs.", "Our DFT code, HSE06 single point (8 atoms, 75 k-points): 29 s on 16 vCPUs (AMD EPYC).", "Our DFT code, r²SCAN DFPT permittivity and Born charges with their ground state (8 atoms, 32 k-points): 5.6 min on 4 vCPUs (AMD EPYC 9R45).", "Our DFT code, r²SCAN DFPT Γ-point phonons with their ground state (8 atoms, 32 k-points): 66 min on 4 vCPUs (AMD EPYC 7R43).", "pydefect, finite-size charge corrections, 123 runs: 2 to 3 s each on 4 vCPUs (Intel Xeon), summing to 4.2 min.", "Its runs, timed or not, include those on the perfect crystal, and any on an element, but not those behind its hull of competing phases."]}}